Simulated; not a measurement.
{"formula": "Y3Cu4B4C3", "space_group": "I4/mmm", "property": "electric field gradients and quadrupole couplings", "method": {"name": "r²SCAN", "program": "dft", "known_error": "In our tests on 74 crystals, 83 quadrupole couplings of various elements lay typically 10% from the measured ones, and within 25% four times in five, though small ones can be far off."}, "notes": ["The gradients are for atoms at rest. Vzz is the tensor's principal value of largest size. A coupling is the size of eQVzz/h, for the isotope's tabulated quadrupole moment Q (Stone, IAEA, INDC(NDS)-0833, 2021). A site's number counts its element's sites in the structure's order."], "caution": "Some of these results are doubtful; see the notes after them.", "structure": {"cell": {"a": 3.557, "c": 26.771}, "sites": [["Y", "2a", 0, 0, 0], ["Y", "4e", 0, 0, 0.2978], ["Cu", "8g", 0, 0.5, 0.1015], ["B", "4e", 0, 0, 0.1529], ["B", "4e", 0, 0, 0.4455], ["C", "2b", 0, 0, 0.5], ["C", "4e", 0, 0, 0.207]], "relaxed_in": "r²SCAN", "starting_structure": "a calculated one from the Open Quantum Materials Database"}, "values": {"sites": {"Y1": {"Vzz_1e21_V_per_m2": 4.26, "asymmetry": 0.0}, "Y2": {"Vzz_1e21_V_per_m2": 3.89, "asymmetry": 0.0}, "Cu": {"Vzz_1e21_V_per_m2": 0.56, "asymmetry": 0.93, "Vzz_axis": "at right angles to c", "isotope": "63Cu", "quadrupole_coupling_size_MHz": 2.95, "highest_NQR_line_MHz": 1.68}, "B1": {"Vzz_1e21_V_per_m2": -2.33, "asymmetry": 0.0, "isotope": "11B", "quadrupole_coupling_size_MHz": 2.29, "highest_NQR_line_MHz": 1.14}, "B2": {"Vzz_1e21_V_per_m2": -1.69, "asymmetry": 0.0, "isotope": "11B", "quadrupole_coupling_size_MHz": 1.66, "highest_NQR_line_MHz": 0.828}, "C1": {"Vzz_1e21_V_per_m2": -3.39, "asymmetry": 0.0}, "C2": {"Vzz_1e21_V_per_m2": -3.47, "asymmetry": 0.0}}}, "ground_state": {"method": "r²SCAN", "program": "dft", "energy_above_hull_meV_per_atom": 47, "magnetic_order": "none"}, "notes_on_the_results": {"notes": ["By Löwdin's projections, Cu's d orbitals hold 9.64 electrons, and dxy + dx²−y² − (dxz + dyz)/2 − dz² is +0.02, with z along the axis of Vzz. These counts move charge from anions to cations, so they compare only between sites with like neighbours, and to about 0.03 electron. A positive imbalance makes Vzz more positive, but uneven p orbitals, which aren't counted, often outweigh it.", "At Y1, Y2, B1, B2, C1 and C2, a coarser mesh of k-points may change the gradient by up to a quarter, or by 0.04 × 10²¹ V/m² where it is small.", "Where the asymmetry is near 1, Vzz's sign and axis say little."]}, "run_times": {"this_property": ["r²SCAN single point with electric field gradients (14 atoms, 1,323 k-points): 10 s on 16 vCPUs (AMD EPYC).", "r²SCAN single point with electric field gradients (14 atoms, 512 k-points): 20 s on 4 vCPUs (Intel Xeon).", "r²SCAN single point (14 atoms, 512 k-points): 31 s on 4 vCPUs (Intel Xeon).", "Together these used 6.1 vCPU-minutes."]}}